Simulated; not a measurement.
{"formula": "C13H21NaO4", "space_group": "P1", "property": "effective masses", "method": {"name": "r²SCAN+rVV10 without spin–orbit coupling or phonons, as the bare bands' conductivity masses, averaged over each edge's carriers at 300 K", "program": "The DFT code and BoltzTraP2 26.3.1"}, "notes": ["A carrier's mass is the harmonic mean over directions.", "The distance to the next band is the least at one k-point, among the states within 0.1 eV of the edge.", "A density-of-states mass gives the effective density of states at 300 K, and can lie under the conductivity mass where a band isn't parabolic.", "Values are capped at 50 mₑ. A heavier mass is only rough, and the interpolation's noise can make it far too light.", "Coordinates of k are in the reciprocal axes of the conventional cell.", "The remaining notes are on the crystal's structure and ground state.", "The gap in r²SCAN+rVV10 is typically 20 to 30% too narrow, by our tests."], "caution": "Some of these results are doubtful; see the notes after them.", "structure": {"cell": {"a": 5.64, "b": 5.942, "c": 23.288, "alpha": 93.11, "beta": 93.32, "gamma": 118.31}, "sites": [["Na", "1a", -0.0284, 0.0068, -0.0002], ["Na", "1a", 0.3734, 0.2493, 0.1198], ["H", "1a", 0.0047, 0.5164, 0.0071], ["H", "1a", 0.002, 0.4262, 0.07], ["H", "1a", 0.005, 0.7767, 0.8061], ["H", "1a", 0.0255, 0.0141, 0.2028], ["H", "1a", 0.1175, 0.1047, 0.2775], ["H", "1a", 0.2727, 0.8385, 0.6004], ["H", "1a", 0.246, 0.3393, 0.6079], ["H", "1a", 0.3376, 0.2903, 0.2279], ["H", "1a", 0.3385, 0.1571, 0.4503], ["H", "1a", 0.3759, 0.0572, 0.7004], ["H", "1a", 0.3193, 0.0263, 0.8817], ["H", "1a", 0.4106, 0.2033, 0.7896], ["H", "1a", 0.4664, 0.4917, 0.6712], ["H", "1a", 0.3599, 0.7692, 0.1142], ["H", "1a", 0.5114, 0.9184, 0.5156], ["H", "1a", 0.4574, 0.8697, 0.0548], ["H", "1a", 0.4477, 0.4838, 0.0076], ["H", "1a", 0.5494, 0.3215, 0.6184], ["H", "1a", 0.518, 0.7096, 0.2555], ["H", "1a", 0.5509, 0.7661, 0.4524], ["H", "1a", 0.5533, 0.3639, 0.403], ["H", "1a", 0.5813, 0.548, 0.8681], ["H", "1a", 0.6009, 0.331, 0.0225], ["H", "1a", 0.7283, 0.4153, 0.5286], ["H", "1a", 0.728, 0.0545, 0.334], ["H", "1a", 0.828, 0.9367, 0.5054], ["H", "1a", 0.7731, 0.16, 0.8472], ["H", "1a", 0.7417, 0.4801, 0.317], ["H", "1a", 0.8044, 0.2418, 0.9221], ["H", "1a", 0.7726, 0.2291, 0.242], ["H", "1a", 0.8323, 0.9694, 0.895], ["H", "1a", 0.8806, 0.2007, 0.4233], ["H", "1a", 0.9461, 0.5955, 0.4775], ["H", "1a", 0.7852, 0.9266, 0.1013], ["H", "1a", 0.8645, 0.1004, 0.6729], ["H", "1a", 0.8337, 0.4295, 0.7269], ["H", "1a", 0.8947, 0.8935, 0.7203], ["H", "1a", 0.961, 0.8427, 0.5948], ["H", "1a", 1.0418, 0.4196, 0.5234], ["H", "1a", 0.9019, 0.7475, 0.1153], ["H", "1a", 0.9538, 0.8274, 0.3962], ["H", "1a", 1.0218, 0.6624, 0.646], ["C", "1a", 0.0086, 0.0802, 0.7032], ["C", "1a", -0.0151, 0.3444, 0.2343], ["C", "1a", -0.0008, 0.4555, 0.7576], ["C", "1a", -0.018, 0.4536, 0.1763], ["C", "1a", 0.1153, 0.841, 0.6252], ["C", "1a", 0.0791, 0.8015, 0.3656], ["C", "1a", 0.1104, 0.291, 0.7518], ["C", "1a", 0.0958, 0.6519, 0.8022], ["C", "1a", 0.1138, 0.5657, 0.2812], ["C", "1a", 0.1245, 0.1783, 0.2353], ["C", "1a", 0.2322, 0.0745, 0.6695], ["C", "1a", 0.3202, 0.3285, 0.7927], ["C", "1a", 0.3087, 0.6918, 0.8421], ["C", "1a", 0.3831, 0.3212, 0.6403], ["C", "1a", 0.3574, 0.9662, 0.3716], ["C", "1a", 0.3363, 0.8018, 0.9471], ["C", "1a", 0.3922, 0.7331, 0.2864], ["C", "1a", 0.4178, 0.5246, 0.8372], ["C", "1a", 0.4212, 0.9118, 0.8893], ["C", "1a", 0.4887, 0.1773, 0.4202], ["C", "1a", 0.511, 0.9291, 0.3308], ["C", "1a", 0.6518, 0.9367, 0.4833], ["C", "1a", 0.7338, 0.1833, 0.4541], ["C", "1a", 0.7259, 0.0807, 0.8888], ["C", "1a", 0.8705, 0.4169, 0.4983], ["C", "1a", 0.9589, 0.6052, 0.321], ["O", "1a", 0.0946, 0.7285, 0.957], ["O", "1a", 0.1683, 0.4885, 0.1441], ["O", "1a", 0.4212, 0.3214, 0.0212], ["O", "1a", 0.4807, 0.9244, 0.0962], ["O", "1a", 0.508, 0.7854, 0.9816], ["O", "1a", 0.7974, 0.509, 0.1641], ["O", "1a", 0.9207, 0.3665, 0.0302], ["O", "1a", 0.942, 0.9006, 0.095]], "relaxed_in": "r²SCAN+rVV10", "starting_structure": "a measured one from the Crystallography Open Database"}, "values": {"electron_mass_mₑ": 3.3, "electron_masses_by_direction_mₑ": {"at 11° from a": 1.8, "at 12° from the normal to the ac plane": 2.8, "normal to the ab plane": "over 50"}, "electron_density_of_states_mass_mₑ": 3.7, "effective_density_of_conduction_states_at_300_K_per_cm3": 1.8e+20, "conduction_bottom_at": "zone-boundary point k = (0, 0.5, 0)", "distance_to_the_next_conduction_band_eV": 0.0, "hole_mass_mₑ": 32, "hole_masses_by_direction_mₑ": {"at 6° from a": 18, "at 7° from the normal to the ac plane": 26, "normal to the ab plane": "over 50"}, "hole_density_of_states_mass_mₑ": 11, "effective_density_of_valence_states_at_300_K_per_cm3": 9e+20, "valence_top_at": "zone-boundary point k = (0, 0.5, 0)", "distance_to_the_next_valence_band_eV": 0.01}, "ground_state": {"method": "r²SCAN+rVV10", "program": "dft", "energy_above_hull_meV_per_atom": 70, "magnetic_order": "none"}, "notes_on_the_results": {"notes": ["Electrons, whose edge lies at the zone-boundary point k = (0, 0.5, 0): 1.82 mₑ at 11° from a, 2.79 at 12° from the normal to the ac plane and over 1600 normal to the ab plane, with a harmonic mean of 3.30. Their density-of-states mass, with all bands and valleys, is 3.72 mₑ. At the edge's own wavevector, the next band lies 0.01 eV higher. Among the states within 0.1 eV of the edge, that vertical distance falls to zero.", "Holes, whose edge lies at the zone-boundary point k = (0, 0.5, 0): 18.3 mₑ at 6° from a, 26.4 at 7° from the normal to the ac plane and 410 normal to the ab plane, with a harmonic mean of 31.6. Their density-of-states mass, with all bands and valleys, is 10.9 mₑ. At the edge's own wavevector, the next band lies 0.01 eV lower. Among the states within 0.1 eV of the edge, that vertical distance is no smaller.", "The remaining notes are on the crystal's structure and ground state.", "The crystal's relaxation moved far from the starting structure.", "Its volume ends 7% smaller than in the measured structure from which it began. The calculation leaves out thermal and zero-point expansion."], "on_the_method": {"known_error": "We have no test on bands as narrow as its electrons' and holes', whose masses depend strongly on the functional, and whose real carriers often hop as small polarons."}}, "run_times": {"this_property": ["r²SCAN+rVV10 single point with band energies, 5 runs (78 atoms, 16 k-points): from 58 s (bands at 50 k-points) to 4.2 min (bands at 320 k-points) on 16 vCPUs (AMD EPYC), summing to 12 min.", "BoltzTraP2, band interpolation and Boltzmann transport (78 atoms, 8 bands, 574 irreducible k-points): 8 s on 4 vCPUs (AMD EPYC).", "Together these used 3.1 vCPU-hours."]}}